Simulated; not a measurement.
{"formula": "ZrNbGe2Sb2", "space_group": "P4mm", "property": "plasma frequency and Fermi velocity", "method": {"name": "r²SCAN", "program": "The DFT code and BoltzTraP2 26.3.1", "known_error": "In our tests on 28 metals, its plasma frequencies missed the measured ones by 13% in the median and were mostly too high, most of all in the magnets Fe and FeSn, at 1.7 and 2.6 times the measured."}, "notes": ["BoltzTraP2 interpolated the bands from 165 irreducible k-points. The sums over the Fermi surface are at 300 K, without spin–orbit coupling. The plasma frequency is Drude's, unscreened. All electrons are taken to have one mean free path λ, which isn't calculated. Correlations that make electrons heavier are left out."], "structure": {"cell": {"a": 3.773, "c": 8.486}, "sites": [["Zr", "1a", 0, 0, 0], ["Nb", "1b", 0.5, 0.5, 0.4945], ["Ge", "2c", 0.5, 0, 0.2548], ["Sb", "1a", 0, 0, 0.6306], ["Sb", "1b", 0.5, 0.5, 0.853]], "relaxed_in": "r²SCAN", "starting_structure": "a calculated one from the Open Quantum Materials Database"}, "values": {"plasma_frequency_eV": 3.1, "rms_fermi_velocity_1e5_m_per_s": 5.11, "resistivity_times_mean_free_path_1e-16_ohm_m2": 27.6, "lowest_plasma_frequency_eV": 1.63, "highest_plasma_frequency_eV": 3.62, "resistivity_times_mean_free_path_along_best_axis_1e-16_ohm_m2": 20.6, "resistivity_times_mean_free_path_along_worst_axis_1e-16_ohm_m2": 86.5}, "ground_state": {"method": "r²SCAN", "program": "dft", "energy_above_hull_meV_per_atom": 4, "magnetic_order": "none"}, "notes_on_the_results": {"notes": ["The plasma frequency is 3.62 eV in the ab plane and 1.63 along c, with a root mean square of 3.10. On their own k-mesh, these sums have 0.28 states per eV and atom at the Fermi level.", "The resistivity times λ is 20.6 × 10⁻¹⁶ Ω m² in the ab plane and 86.5 along c, with a harmonic mean of 27.6."]}, "run_times": {"this_property": ["r²SCAN single point with band energies, 2 runs (6 atoms, 384 k-points): 16 s (bands at 165 k-points) and 17 s (bands at 72 k-points) on 4 vCPUs (AMD EPYC).", "r²SCAN single point with band energies (6 atoms, 384 k-points, bands at 320 k-points): 13 s on 16 vCPUs (AMD EPYC).", "BoltzTraP2, band interpolation and Boltzmann transport, 2 runs (6 atoms, 4 bands): 5 s (72 irreducible k-points) and 5 s (165 irreducible k-points) on 4 vCPUs (AMD EPYC).", "Together these used 6.3 vCPU-minutes."]}}